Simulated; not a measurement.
{"formula": "LiPr(SO4)2", "space_group": "P2_1/c", "property": "relaxed structure and formation energy", "method": {"name": "r²SCAN", "program": "our DFT code", "known_error": "On compounds of trivalent lanthanides with 4f in the core in our tests, it missed measured volumes by 1.5% and five formation enthalpies by 0.1 eV per atom on average. Its competing phases and elements may have used any of our builds. Put on one zero, their energies agreed within 0.13 meV per atom in nine of ten, but about one magnetic run in fifty ended in another state."}, "notes": ["A learned potential took the relaxation's first steps, and DFT finished it. No distortion of lower symmetry was looked for, except any that an order of spins or orbitals brings, so the crystal may be unstable against one.", "The hull is built from a list of measured and predicted phases of these elements, in the same method. Most of those were relaxed by a learned potential and then loosely by DFT, which in a few left the potential's cell as it was.", "A label such as S1 counts that element's sites, in the structure's order.", "Pr is calculated as trivalent, with its 4f electrons held in the core, so their moment and levels are left out. Its PAW file is pslibrary's, regenerated with an added f projector that was set by agreement with VASP.", "Holding 4f in the core leaves false steps in formation energy from one lanthanide to the next. In our tests against measurement, and relative to La₂O₃, the sesquioxides in plain r²SCAN are bound too weakly by 0.4 eV for each Pr, 0.25 for Nd and 0.1 for Sm, and too strongly by up to 0.1 for Tb to Er and 0.2 for Tm. Gd's and Lu's, with 4f in the valence, are 0.15 and 0.2 too weak on that scale. The steps are smaller in alloys. The energy above the hull mostly cancels these steps. A frozen 4f shell overstates the lanthanides' contraction. In our r²SCAN tests against measured cells, insulators' volumes were typically 2% too large with Pr or Nd and 1 to 2% too small with Dy to Tm, against 0.5% too large with Y, La or Lu. Pr's filled 4f level can really lie above the anions' bands, and narrow the gap greatly. Pr₂O₃'s measured optical gap is 3.9 eV (quoted by Boust et al., arXiv:2110.00400), while in our test HSE06 gave 5.3 with Pr's 4f shell frozen.", "The gap in r²SCAN is usually too narrow, unless a real 4f level lies inside it."], "values": {"formation_energy_eV_per_atom": -2.23, "energy_above_hull_meV_per_atom": 0, "band_gap_eV": 5.99, "gap_is_direct": false, "least_direct_gap_eV": 6.02, "density_g_per_cm3": 3.58, "volume_Å3_per_atom": 13.12, "magnetic_order_without_4f_moments": "none", "dimensions_of_bonding": 3, "is_polar": false, "nearest_neighbours_Å": {"S–O": 1.45, "Li–O": 1.89, "Pr–O": 2.41}, "neighbours": {"Li": "4 O at 1.89 to 2.05 Å [LiO₄ tetrahedron, angles 98 to 125°]", "Pr": "9 O at 2.41 to 2.65 Å", "S1 and S2": "4 O at 1.45 to 1.50 Å", "O1": "1 S at 1.47 Å and 2 Li at 2.03 and 2.05 Å", "O2": "1 S at 1.45 Å and 1 Li at 1.89 Å", "O3": "1 S at 1.50 Å, 1 Li at 1.98 Å and 1 Pr at 2.58 Å", "O4, O6 and O7": "1 S at 1.49 to 1.50 Å and 2 Pr at 2.49 to 2.65 Å", "O5 and O8": "1 S at 1.45 to 1.46 Å and 1 Pr at 2.41 to 2.43 Å"}, "shortest_distances_of_other_pairs_Å": {"Li–Li": 3.53, "Pr–Pr": 3.99}, "lowest_mixture_of_other_formulas": [{"formula": "Pr2(SO4)3", "space_group": "C2/c", "share_of_atoms": 0.708, "formation_energy_eV_per_atom": -2.301, "structure_is_from": "the Materials Project"}, {"formula": "Li2SO4", "space_group": "P2_1/c", "share_of_atoms": 0.292, "formation_energy_eV_per_atom": -2.043, "structure_is_from": "the Materials Project"}], "energy_above_that_mixture_meV_per_atom": -4}, "measured": ["Measured at an unlisted temperature: a = 13.640 Å, b = 6.692 Å, c = 7.005 Å and β = 104.45° (Kristallografiya 23, 406, 1978; COD 1530781). The relaxed volume is 1.7% larger. In the measured cell, the relaxed fractional coordinates put every atom within 0.07 Å of its measured place.", "Measured: density 3.66 g/cm³ (monoclinic, X-ray).", "Measured: density 3.57 g/cm³ (monoclinic, pycnometry).", "Measured: volume 12.90 Å³/atom (diffraction)."], "structure": {"cell": {"a": 13.745, "b": 6.714, "c": 7.057, "beta": 104.73}, "sites": [["Li", "4e", 0.0543, 0.2431, 0.0087], ["Pr", "4e", 0.3145, 0.612, 0.1603], ["S", "4e", 0.1155, 0.5974, 0.801], ["S", "4e", 0.3952, 0.0712, 0.2005], ["O", "4e", 0.0159, 0.6885, 0.7799], ["O", "4e", 0.12, 0.0101, 0.1248], ["O", "4e", 0.1422, 0.032, 0.4796], ["O", "4e", 0.1956, 0.7442, 0.3431], ["O", "4e", 0.3371, 0.2439, 0.6771], ["O", "4e", 0.3623, 0.5554, 0.5215], ["O", "4e", 0.3713, 0.5541, 0.8571], ["O", "4e", 0.4976, 0.612, 0.2583]], "relaxed_in": "r²SCAN", "before_relaxation": {"source": "a measured one from the Crystallography Open Database", "space_group": "P2_1/c", "cell": {"a": 13.64, "b": 6.692, "c": 7.005, "beta": 104.45}, "sites": [["Li", "4e", 0.0555, 0.245, 0.0175], ["Pr", "4e", 0.3155, 0.6093, 0.1627], ["S", "4e", 0.1165, 0.5963, 0.8013], ["S", "4e", 0.3961, 0.0721, 0.203], ["O", "4e", 0.0171, 0.6849, 0.781], ["O", "4e", 0.1211, 0.0102, 0.1235], ["O", "4e", 0.1463, 0.0318, 0.4818], ["O", "4e", 0.198, 0.7484, 0.3404], ["O", "4e", 0.3365, 0.242, 0.6796], ["O", "4e", 0.3608, 0.5543, 0.5209], ["O", "4e", 0.3728, 0.5528, 0.8601], ["O", "4e", 0.4972, 0.6126, 0.2573]]}}, "notes_on_the_results": {"notes": ["Through its 4 O, Li shares corners with 2 Li (Li–O–Li 120°), 1 Pr and 4 S. Through its 9 O, Pr shares faces with 2 Pr, edges with 2 S, and corners with 1 Li and 5 S. Through its 4 O, S1 shares an edge with 1 Pr, and corners with 4 Li and 1 Pr. Through its 4 O, S2 shares an edge with 1 Pr, and corners with 4 Pr.", "The formation energy is relative to bcc Li, double hcp Pr, orthorhombic S₈ and O₂ molecules.", "Learned potentials relaxed some other structures of this formula and put them higher, and DFT didn't calculate them. The nearest is in space group P-4n2, and is estimated to lie about 155 meV per atom higher.", "The relaxed crystal is itself among the listed phases, one from the Materials Project, and the Materials Project or the COD lists a sample in its space group.", "No moments survive from a start with parallel spins.", "The band gap is indirect, from Γ to a point near k = (0.33, 0, 0.27). The least direct gap lies at Γ. Here k is in the reciprocal axes of the conventional cell."]}, "run_times": {"relaxation_and_ground_state": ["The learned potential PET-OMat, first guess at the structure, which DFT may not use (48 atoms): 21 s on 4 vCPUs (AMD EPYC).", "Our DFT code, r²SCAN single point, 2 runs (48 atoms): 14 s (18 k-points, spin-polarised) and 18 s (72 k-points) on 16 vCPUs (AMD EPYC).", "Our DFT code, r²SCAN relaxation (48 atoms, 18 k-points, 6 steps): 18 s on 16 vCPUs (AMD EPYC).", "Our DFT code, r²SCAN single point with band energies, 2 runs (48 atoms, 18 k-points): 15 s (bands at 16 k-points) and 30 s (bands at 69 k-points) on 16 vCPUs (AMD EPYC).", "Together these used 27 vCPU-minutes."]}}